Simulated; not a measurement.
{"formula": "La2Ir3ZnSn4", "space_group": "P-4m2", "property": "plasma frequency and Fermi velocity", "method": {"name": "r²SCAN", "program": "The DFT code and BoltzTraP2 26.3.1", "known_error": "In our tests on 28 metals, its plasma frequencies missed the measured ones by 13% in the median and were mostly too high, most of all in the magnets Fe and FeSn, at 1.7 and 2.6 times the measured."}, "notes": ["BoltzTraP2 interpolated the bands from 1507 irreducible k-points. The sums over the Fermi surface are at 300 K, without spin–orbit coupling. The plasma frequency is Drude's, unscreened. All electrons are taken to have one mean free path λ, which isn't calculated. Correlations that make electrons heavier are left out."], "structure": {"cell": {"a": 4.538, "c": 10.831}, "sites": [["La", "2g", 0, 0.5, 0.2516], ["Ir", "1a", 0, 0, 0], ["Ir", "2g", 0, 0.5, 0.628], ["Zn", "1b", 0.5, 0.5, 0], ["Sn", "1c", 0.5, 0.5, 0.5], ["Sn", "1d", 0, 0, 0.5], ["Sn", "2g", 0, 0.5, 0.8672]], "relaxed_in": "r²SCAN", "starting_structure": "a calculated one from the Alexandria database"}, "values": {"plasma_frequency_eV": 3.82, "rms_fermi_velocity_1e5_m_per_s": 4.66, "resistivity_times_mean_free_path_1e-16_ohm_m2": 16.7, "lowest_plasma_frequency_eV": 2.03, "highest_plasma_frequency_eV": 4.46, "resistivity_times_mean_free_path_along_best_axis_1e-16_ohm_m2": 12.7, "resistivity_times_mean_free_path_along_worst_axis_1e-16_ohm_m2": 45.5}, "ground_state": {"method": "r²SCAN", "program": "dft", "energy_above_hull_meV_per_atom": 59, "magnetic_order": "none"}, "notes_on_the_results": {"notes": ["The plasma frequency is 4.46 eV in the ab plane and 2.03 along c, with a root mean square of 3.82. On their own k-mesh, these sums have 0.57 states per eV and atom at the Fermi level.", "The resistivity times λ is 12.7 × 10⁻¹⁶ Ω m² in the ab plane and 45.5 along c, with a harmonic mean of 16.7."]}, "run_times": {"this_property": ["r²SCAN single point with band energies (10 atoms, 196 k-points, bands at 42 k-points): 71 s on 4 vCPUs (Intel Xeon).", "r²SCAN single point with band energies, 8 runs (10 atoms, 196 k-points): from 16 s (bands at 105 k-points) to 95 s (bands at 1,507 k-points) on 16 vCPUs (Intel Xeon), summing to 6.3 min.", "BoltzTraP2, band interpolation and Boltzmann transport, 5 runs (10 atoms): from 4 s (7 bands, 42 irreducible k-points) to 14 s (8 bands, 1,507 irreducible k-points) on 4 vCPUs (Intel Xeon), summing to 32 s.", "Together these used 1.8 vCPU-hours."]}}